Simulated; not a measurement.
{"material": "A free film of antipolar orthorhombic (Pbca) ZrO2 with (201) faces, 8 layers of cations thick, at its crystal's own lattice, with 6 × (H2O taken up) on each face of the cell", "series": ["A free film of antipolar orthorhombic (Pbca) ZrO2 with (201) faces, 8 layers of cations thick, at its crystal's own lattice, with both faces ended alike. What changes is the ending.", "A free film of a compound in the phase antipolar orthorhombic (Pbca) with (201) faces, 8 layers of cations thick, at its crystal's own lattice, with 6 × (H2O taken up) on each face of the cell. What changes is the compound.", "A free film of antipolar orthorhombic (Pbca) ZrO2 with (201) faces, 8 layers of cations thick, at its crystal's own lattice, with n × (H2O taken up) on each face of the cell. What changes is the number n."], "method": "Plane-wave PAW DFT in VASP 6.6.1, with static nuclei and a 600 eV cutoff, on a neutral periodic film of Zr32O76H24 with 14 Å of vacuum and a dipole correction. It was cut from the crystal's r²SCAN+rVV10 structure (indexed on a cell of 10.068, 5.263 and 5.085 Å at 90.0°, 90.0° and 90.0°), with a face of 5.263 × 14.311 Å at 90.0°. Energies are on a 2×1 k-mesh that is shifted off Γ. Levels are on a 2×2 one with Γ, which can miss a band's edge, and so are HSE06's energies, as differences from r²SCAN+rVV10's. One-shot HSE06 is HSE06's energy and levels on r²SCAN+rVV10's orbitals, without self-consistency. There is no vibrational energy, substrate or electrode. The learned potential PET-MAD, with an electrostatic term of ours, relaxed 3721 arrangements of a face on 5 cuts of the crystal, with the inside held, and then 128 whole films. It also relaxed 8 starts made from the forms that like films take at another thickness or strain, in a smaller cell or in a like compound. With steps from PET-MAD, r²SCAN+rVV10 relaxed 9 structures, and this is the lowest that keeps the phase. The others ended +0.00, +0.02, +0.02, +0.04, +0.06, +0.26, +0.28 and +0.34 eV from it. No larger cell was searched, and no other phase unless this film or a like one fell into it. Every atom was free, with no symmetry. The other functionals' values are single points on that structure and on its crystal's. By our own marks, a film keeps its phase if at most a twentieth of its middle layers' bonds break, as few are new, and as vectors they lie within 0.35 Å of the crystal's on average. A bond that moves by over 1.2 Å counts as broken.", "known_errors": ["r²SCAN+rVV10's adsorption energies of water, with no vibrations, against 10 heats measured on oxides' powders: 39% off on average (our mark is 25%), and 10 are too large in size; the changes between them are 59% off (mark 50%), and 26 of 33 go the right way. This missed our marks.", "r²SCAN+rVV10's adsorption energies of water and ammonia, with no vibrations, against 6 from thermal desorption off single faces of TiO2 and MgO: 24% off on average (our mark is 25%), and 5 are too large in size; the changes between them are 40% off (mark 50%), and 6 of 6 go the right way. This met our marks.", "r²SCAN+rVV10's surface energies with water, against 7 measured on powders: 62% off on average (our mark is 25%), and 0 are too large in size; the changes between them are 92% off (mark 50%), and 13 of 17 go the right way. This missed our marks.", "The crystals' ionisation energies in HSE06, one-shot or self-consistent, against 9 from photoemission on oxides and GaN: 7% off on average (our mark is 10%), and 3 are too large in size; the changes between them are 71% off (mark 50%), and 24 of 27 go the right way. This missed our marks.", "A search with twice the effort, from another seed, found a lower form, by over 0.02 J/m², in 3 of 34 films with an ending or moved ions that keep their phase. The largest gain was 0.09 J/m², or 8% of their mean surface energy.", "The records give the forms so found, but a film with no such start may have missed as much.", "With hydrogen on the faces, the levels depend on which of several nearly tied arrangements is lowest. In 33 of our first 94 watered films with several forms, those within 0.1 eV of each other differed by over 0.5 eV in the vacuum's step, and by up to 1.9 eV, or 30% of an ionisation energy.", "In PBEsol, Quantum ESPRESSO's energies for each area differ from VASP's by 1.1% on average, in 82 of our bare films.", "On average over the 319 of our bare ZrO2 films that had both, one-shot HSE06 differs from self-consistent HSE06 by 0.2% in the energy for each area, +0.05 eV (+0.6%) in the ionisation energy and +0.12 eV (+2.4%) in the gap."], "doubts": ["Some of these results are doubtful; see the notes after them."], "thickness_at_the_crystal's_density_nm": 1.43, "r²SCAN+rVV10_phase": "Of the 162 bonds that its middle has as cut, it has broken 0, and it has made 0 new. As vectors they lie 0.07 Å from the crystal's. The coordination there is 6.8. So it keeps its phase.", "energies": {"about": "The film's energy over that of its crystal and the gases, for the area of its two faces, so it's their mean. The cell takes up 12 H2O, as free molecules at 0 K.", "surface_energy_J_per_m2": {"r²SCAN+rVV10": -0.067, "r²SCAN": -0.134, "PBEsol": -0.201, "LDA": -0.445, "one-shot HSE06": -0.054}, "the_compound's_usual_phase": "monoclinic (P2₁/c)", "the_film's_energy_over_that_phase's_crystal_and_the_gases_meV_per_cation": {"r²SCAN+rVV10": 1.4, "r²SCAN": 0.4, "PBEsol": -18.0, "LDA": -104.2, "one-shot HSE06": 38.6}, "its_own_crystal's_part_of_that_meV_per_cation": {"r²SCAN+rVV10": 21.0, "r²SCAN": 39.8, "PBEsol": 41.0, "LDA": 26.4, "one-shot HSE06": 54.5}, "coverage": "7.97 × (H2O taken up) per nm²", "energy_of_the_change_from_the_bare_film_eV": {"for": "each (H2O taken up)", "r²SCAN+rVV10": -1.435, "r²SCAN": -1.303, "PBEsol": -1.288, "LDA": -1.669, "one-shot HSE06": -1.176, "methods_agree_on_the_sign": "yes"}}, "r²SCAN+rVV10_stress": {"about": "The film's stress beyond its crystal's, as the mean of its two faces. It's positive where a face would shrink, and x is along the cell's first axis.", "surface_stress_N_per_m": {"xx": -0.01, "yy": -0.09, "xy": 0.0}}, "levels_eV": {"the_top's_vacuum_over_the_bottom's": {"r²SCAN+rVV10": 0.0, "r²SCAN": 0.0, "PBEsol": 0.0, "LDA": 0.0}, "about_the_edges": "Against the vacuum beside each face. The film's own edges are its last filled and first empty levels, wherever in the film they lie. The crystal's edges are those of the bulk, placed by the mean potential at the middle layers' cations, so they leave out surface states and confinement.", "the_film's_own_edges": {"r²SCAN+rVV10": {"top": {"ionisation_energy": 6.97, "electron_affinity": 2.72}, "bottom": {"ionisation_energy": 6.98, "electron_affinity": 2.72}, "gap": 4.26}, "one-shot HSE06": {"top": {"ionisation_energy": 7.76, "electron_affinity": 2.25}, "bottom": {"ionisation_energy": 7.76, "electron_affinity": 2.26}, "gap": 5.5}}, "the_crystal's_edges": {"r²SCAN+rVV10": {"top": {"ionisation_energy": 7.11, "electron_affinity": 2.76}, "bottom": {"ionisation_energy": 7.12, "electron_affinity": 2.76}, "gap": 4.36}, "one-shot HSE06": {"top": {"ionisation_energy": 7.86, "electron_affinity": 2.29}, "bottom": {"ionisation_energy": 7.87, "electron_affinity": 2.29}, "gap": 5.57}}, "change_in_the_crystal's_ionisation_energy_from_the_bare_film_as_the_faces'_mean": {"r²SCAN+rVV10": 0.71, "one-shot HSE06": 0.7, "methods_agree_on_the_sign": "yes"}}, "r²SCAN+rVV10_structure": {"about": "Coordinations are Hoppe's effective ones, with their weighted bond lengths. An anion's charge is Bader's, with its hydrogens'. A face's anions are those down to 1.2 Å under its outer layer of cations.", "space_group_within_0.05_A": "P2_1", "its_cut_leaves_two_like_faces": true, "the_crystal": {"coordination": 6.8, "bond_A": 2.151, "bader_charge_e": 2.68, "anions": ["8 O on 3 cations at 2.12 Å, -1.34 e", "8 O on 4 cations at 2.19 Å, -1.35 e"]}, "layers_of_cations_from_the_top": {"coordination": [6.3, 6.8, 6.8, 6.8, 6.8, 6.8, 6.8, 6.3], "bond_A": [2.127, 2.148, 2.151, 2.15, 2.15, 2.151, 2.148, 2.127], "bader_charge_e": [2.68, 2.68, 2.68, 2.68, 2.68, 2.68, 2.68, 2.68]}, "spacings_between_them_A": [1.66, 1.845, 1.779, 1.803, 1.779, 1.845, 1.66], "their_changes_from_the_crystal's_percent": [-7.2, 3.1, -0.6, 0.8, -0.6, 3.1, -7.2], "each_face's_anions_and_any_foreign_ones_inside": {"top": ["6 O on 3 cations at 2.11 Å, -1.31 e", "3 OH on 1 cation at 2.05 Å, -0.68 e", "3 OH on 2 cations at 2.19 Å, -0.70 e", "1 OH2 on 0 cations, +0.00 e", "2 OH2 on 1 cation at 2.31 Å, +0.01 e"], "bottom": ["6 O on 3 cations at 2.11 Å, -1.31 e", "3 OH on 1 cation at 2.05 Å, -0.68 e", "3 OH on 2 cations at 2.19 Å, -0.70 e", "1 OH2 on 0 cations, +0.00 e", "2 OH2 on 1 cation at 2.31 Å, +0.01 e"]}, "cell_A": [[5.263, 0.0, 0.0], [0.0, 14.311, 0.0], [0.0, 0.0, 31.9]], "fractional_positions": {"H": "0.0327 0.4539 0.7804; 0.8580 0.1045 0.7758; 0.7432 0.4683 0.7701; 0.1030 0.6296 0.7698; 0.6249 0.5974 0.7692; 0.0769 0.7865 0.7544; 0.0830 0.2719 0.7500; 0.4816 0.8642 0.7460; 0.4285 0.5368 0.7455; 0.5326 0.9645 0.7329; 0.4994 0.3035 0.7199; 0.3216 0.7512 0.7109; 0.8218 0.4056 0.2891; 0.0003 0.8536 0.2799; 0.0320 0.1924 0.2671; 0.9280 0.6204 0.2544; 0.9815 0.2926 0.2540; 0.5816 0.8848 0.2500; 0.5766 0.3703 0.2455; 0.1239 0.5597 0.2307; 0.6030 0.5273 0.2302; 0.2434 0.6887 0.2299; 0.3547 0.0525 0.2245; 0.5331 0.7029 0.2196", "O": "0.5035 0.5468 0.7735; 0.8930 0.4262 0.7653; 0.9506 0.1496 0.7596; 0.9725 0.6561 0.7522; 0.1618 0.8406 0.7421; 0.6245 0.9065 0.7386; 0.1513 0.2853 0.7222; 0.2378 0.0142 0.7019; 0.2269 0.5117 0.7017; 0.6398 0.3152 0.7008; 0.7315 0.5233 0.6945; 0.7664 0.0371 0.6894; 0.3470 0.7060 0.6881; 0.8421 0.7674 0.6798; 0.3743 0.1591 0.6618; 0.2641 0.8835 0.6479; 0.2440 0.3799 0.6467; 0.8815 0.1982 0.6443; 0.7667 0.4058 0.6356; 0.7432 0.9066 0.6355; 0.1462 0.5897 0.6311; 0.6669 0.6324 0.6268; 0.1298 0.0295 0.6069; 0.2383 0.7569 0.5902; 0.6269 0.0718 0.5898; 0.2654 0.2577 0.5879; 0.7574 0.7766 0.5803; 0.3820 0.4648 0.5796; 0.7449 0.2811 0.5779; 0.8758 0.5050 0.5605; 0.3772 0.9035 0.5519; 0.8751 0.9424 0.5343; 0.2640 0.6303 0.5336; 0.2412 0.1309 0.5322; 0.7379 0.6514 0.5235; 0.7632 0.1532 0.5228; 0.1286 0.3417 0.5222; 0.6238 0.3793 0.5034; 0.1239 0.7775 0.4966; 0.6286 0.8151 0.4778; 0.2633 0.0036 0.4772; 0.2378 0.5055 0.4765; 0.7412 0.0259 0.4678; 0.7640 0.5265 0.4664; 0.3750 0.2144 0.4657; 0.8772 0.2533 0.4482; 0.3758 0.6518 0.4395; 0.2449 0.8757 0.4221; 0.8820 0.6920 0.4204; 0.2573 0.3802 0.4197; 0.7654 0.8992 0.4121; 0.1269 0.0850 0.4102; 0.7382 0.3999 0.4098; 0.6298 0.1273 0.3931; 0.1668 0.5244 0.3732; 0.6462 0.5671 0.3689; 0.2430 0.2503 0.3646; 0.2668 0.7510 0.3644; 0.3814 0.9587 0.3557; 0.7440 0.7769 0.3533; 0.7640 0.2733 0.3521; 0.8743 0.9977 0.3382; 0.3421 0.3894 0.3202; 0.8471 0.4508 0.3119; 0.2662 0.1198 0.3107; 0.2317 0.6334 0.3054; 0.1396 0.8414 0.2993; 0.7271 0.6451 0.2983; 0.7376 0.1425 0.2980; 0.6506 0.8717 0.2777; 0.1242 0.2504 0.2614; 0.6615 0.3162 0.2579; 0.4726 0.5007 0.2478; 0.4469 0.0071 0.2405; 0.3934 0.7307 0.2347; 0.0029 0.6104 0.2264", "Zr": "0.0392 0.1393 0.6982; 0.9691 0.9091 0.6945; 0.9688 0.4039 0.6944; 0.9743 0.6338 0.6884; 0.4639 0.5107 0.6473; 0.4713 0.0191 0.6454; 0.5392 0.7762 0.6379; 0.5425 0.2731 0.6368; 0.0378 0.8906 0.5874; 0.0408 0.3881 0.5862; 0.9694 0.1479 0.5823; 0.9687 0.6465 0.5802; 0.4664 0.7631 0.5306; 0.4686 0.2609 0.5293; 0.5353 0.0226 0.5270; 0.5330 0.5183 0.5261; 0.0330 0.6386 0.4739; 0.0353 0.1342 0.4730; 0.9686 0.8959 0.4707; 0.9663 0.3937 0.4694; 0.4687 0.5103 0.4198; 0.4694 0.0089 0.4177; 0.5408 0.7687 0.4138; 0.5378 0.2662 0.4127; 0.0424 0.8837 0.3632; 0.0391 0.3807 0.3621; 0.9712 0.1377 0.3546; 0.9640 0.6461 0.3527; 0.4744 0.5230 0.3115; 0.4689 0.7529 0.3056; 0.4689 0.2477 0.3055; 0.5387 0.0175 0.3018"}}, "notes_on_the_results": {"doubts": ["Some of its molecules are on no cation, and can turn at little cost, so its levels and the vacuum's step are those of just one of many nearly tied arrangements."]}, "run_times": ["a crystal's r²SCAN+rVV10 relaxation in VASP, with steps from PET-MAD, 2 runs (12 to 24 atoms): 274 to 554 s each on 16 vCPUs (AMD EPYC).", "a search of the faces with the learned potential PET-MAD, 14 runs (96 to 132 atoms): 276 to 2,796 s each on 16 vCPUs (AMD EPYC, Intel Xeon).", "a film's r²SCAN+rVV10 relaxation in VASP, with steps from PET-MAD, 14 runs (96 to 132 atoms): 838 to 4,622 s each on 32 vCPUs (AMD EPYC, Intel Xeon).", "relaxations with the learned potential PET-MAD, 6 runs (96 to 132 atoms): 59 to 160 s each on 8 vCPUs (AMD EPYC, Intel Xeon).", "a film's single points in VASP, in r²SCAN+rVV10, r²SCAN, PBEsol and the LDA, with Bader's charges by critic2, 2 runs (96 to 132 atoms): 2,477 to 3,647 s each on 32 vCPUs (AMD EPYC).", "a film's one-shot HSE06 single point in VASP, after one in r²SCAN+rVV10, 2 runs (96 to 132 atoms): 2,743 to 6,289 s each on 32 vCPUs (AMD EPYC, Intel Xeon).", "a crystal's single points in VASP, in r²SCAN+rVV10, r²SCAN, PBEsol and the LDA, with Bader's charges by critic2, 3 runs (12 to 24 atoms): 179 to 523 s each on 16 vCPUs (AMD EPYC).", "a crystal's one-shot HSE06 single point in VASP, after one in r²SCAN+rVV10, 2 runs (24 atoms): 330 to 877 s each on 16 vCPUs (AMD EPYC).", "a crystal's one-shot HSE06 single point in VASP, after one in r²SCAN+rVV10 (12 atoms): 197 s on 8 vCPUs (AMD EPYC).", "a molecule's r²SCAN+rVV10 relaxation in VASP, and its single points in the other functionals (3 atoms): 457 s on 16 vCPUs (AMD EPYC)."]}